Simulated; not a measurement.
{"formula": "FrTaTeO6", "space_group": "P312", "property": "relaxed structure and formation energy", "method": {"name": "r²SCAN", "program": "dft", "known_error": "On oxides and halides in our tests, it missed measured formation enthalpies by 0.07 eV per atom and volumes by 1% on average."}, "notes": ["A learned potential took the relaxation's first steps, and DFT finished it. No distortion of lower symmetry was looked for, except any that an order of spins or orbitals brings, so the crystal may be unstable against one.", "The values with spin–orbit coupling rest on a further run, with no atom moved. All the others leave it out.", "The hull is built from a list of measured and predicted phases of these elements, in the same method. Most of those were relaxed by a learned potential and then loosely by DFT, which in a few left the potential's cell as it was.", "Our list of phases has no other structure of this formula, so none was compared.", "Nearly all the compounds of Fr from which the hull is built are copies of like elements' compounds, so a missing competing phase is likelier than usual.", "Francium has no stable isotope, so this crystal is radioactive.", "The gap in r²SCAN is typically 20 to 30% too narrow, by our tests."], "values": {"formation_energy_eV_per_atom": -2.043, "energy_above_hull_meV_per_atom": 24, "band_gap_eV": 2.68, "gap_is_direct": true, "least_direct_gap_eV": 2.68, "density_g_per_cm3": 6.15, "volume_Å3_per_atom": 18.83, "magnetic_order": "none", "formation_energy_with_spin_orbit_eV_per_atom": -2.034, "band_gap_with_spin_orbit_eV": 2.6, "least_direct_gap_with_spin_orbit_eV": 2.6, "dimensions_of_bonding": 3, "is_polar": false, "nearest_neighbours_Å": {"Te–O": 1.94, "Ta–O": 2.0, "Fr–O": 3.16}, "neighbours": {"Fr": "6 O at 3.16 Å [6 more O at 3.98 Å]", "Ta": "6 O at 2.00 Å [TaO₆ octahedron, angles 76 to 102°]", "Te": "6 O at 1.94 Å [TeO₆ octahedron, angles 79 to 102°]", "O": "1 Te at 1.94 Å, 1 Ta at 2.00 Å (Te–O–Ta 103°) and 1 Fr at 3.16 Å"}, "lowest_mixture_of_other_formulas": [{"formula": "Fr2TaTe3O12", "space_group": "R-3m", "share_of_atoms": 0.667, "formation_energy_eV_per_atom": -1.692, "structure_is_by_analogy": true}, {"formula": "Fr3Ta5O14", "space_group": "Pbam", "share_of_atoms": 0.272, "formation_energy_eV_per_atom": -2.963, "structure_is_by_analogy": true}, {"formula": "Ta2O5", "space_group": "C2/c", "share_of_atoms": 0.043, "formation_energy_eV_per_atom": -3.09, "structure_is_by_analogy": true}, {"formula": "O2", "space_group": "C2/m", "share_of_atoms": 0.018, "formation_energy_eV_per_atom": -0.028, "structure_is_from": "the Materials Project"}], "energy_above_that_mixture_meV_per_atom": 24}, "structure": {"cell": {"a": 5.319, "c": 6.915}, "sites": [["Fr", "1a", 0, 0, 0], ["Ta", "1d", "1/3", "2/3", 0.5], ["Te", "1f", "2/3", "1/3", 0.5], ["O", "6l", 0.4008, 0.0085, 0.6591]], "relaxed_in": "r²SCAN", "before_relaxation": {"source": "a guess, made by putting other elements into another crystal's structure, with its cell estimated from like compounds, by learned potentials and a fit to DFT's volumes", "space_group": "P312", "cell": {"a": 5.363, "c": 6.808}, "sites": [["Fr", "1a", 0, 0, 0], ["Ta", "1d", "1/3", "2/3", 0.5], ["Te", "1f", "2/3", "1/3", 0.5], ["O", "6l", 0.3985, 0.0073, 0.6635]]}}, "notes_on_the_results": {"notes": ["Through its 6 O, Ta shares edges with 3 Te. Through its 6 O, Te shares edges with 3 Ta. That count leaves out Fr.", "The formation energy is relative to bcc Fr (a calculated form, as the solid has never been made), bcc Ta, trigonal Te and O₂ molecules.", "The relaxed crystal is itself among the listed phases, one built by analogy with a form of CsTaTeO₆.", "No moments survive from a start with parallel spins.", "The band gap is direct, at Γ."]}, "run_times": {"relaxation_and_ground_state": ["The learned potential PET-MAD, first guess at the structure, which DFT may not use (9 atoms): 13 s on 4 vCPUs (AMD EPYC).", "r²SCAN single point, 3 runs (9 atoms): from 4 s (48 k-points) to 25 s (81 k-points, spin-polarised) on 4 vCPUs, summing to 39 s.", "r²SCAN relaxation (9 atoms, 81 k-points, 7 steps): 48 s on 4 vCPUs (Intel Xeon).", "r²SCAN single point with band energies, 2 runs (9 atoms, 81 k-points): 5 s (bands at 3 k-points) and 11 s (bands at 50 k-points) on 4 vCPUs (AMD EPYC).", "r²SCAN+SOC single point with band energies (9 atoms, 48 k-points, bands at 8 k-points): 24 s on 4 vCPUs (AMD EPYC).", "Together these used 9.3 vCPU-minutes."]}}